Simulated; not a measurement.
{"formula": "Na2PmSmS4", "space_group": "P2/m", "property": "effective masses", "method": {"name": "r²SCAN without spin–orbit coupling or phonons, as the bare bands' conductivity masses, averaged over each edge's carriers at 300 K", "program": "Our DFT code and BoltzTraP2 26.3.1", "known_error": "We have no test with 4f electrons in the core, and in our tests against HSE06 with spin–orbit coupling, r²SCAN's mean masses were 8% off for the electrons of 12 semiconductors and 13% off for the holes of nine, which were mostly too light."}, "notes": ["A carrier's mass is the harmonic mean over directions.", "The distance to the next band is the least at one k-point, among the states within 0.1 eV of the edge.", "Real 4f levels, which are left out, can lie within the gap, and then take the place of a band edge.", "Coordinates of k are in the reciprocal axes of the conventional cell.", "The remaining notes are on the crystal's structure and ground state.", "Pm and Sm are calculated as trivalent, with their 4f electrons held in the core, so those moments and levels are left out. Their PAW files are pslibrary's, regenerated with an added f projector that was set by agreement with VASP.", "Sm's empty 4f level may really lie below the conduction band, and narrow the gap.", "The gap in r²SCAN is usually too narrow, unless a real 4f level lies inside it."], "structure": {"cell": {"a": 7.062, "b": 4.078, "c": 7.043, "beta": 109.53}, "sites": [["Na", "1a", 0, 0, 0], ["Na", "1e", 0.5, 0.5, 0], ["Pm", "1f", 0, 0.5, 0.5], ["Sm", "1g", 0.5, 0, 0.5], ["S", "2m", 0.2461, 0, 0.7337], ["S", "2n", 0.2571, 0.5, 0.267]], "relaxed_in": "r²SCAN", "starting_structure": "a calculated one from the Alexandria database"}, "values": {"electron_mass_mₑ": 0.56, "electron_masses_by_direction_mₑ": {"at 5° from the normal to the ab plane": 0.71, "across that direction": 0.51}, "electron_density_of_states_mass_mₑ": 1.2, "effective_density_of_conduction_states_at_300_K_per_cm3": 3.2e+19, "conduction_bottom_at": "zone-boundary point k = (0.5, 0.5, −0.5)", "distance_to_the_next_conduction_band_eV": 0.01, "hole_mass_mₑ": 1.4, "hole_masses_by_direction_mₑ": {"normal to the ab plane": 1.0, "along a": 1.7, "along b": 1.7}, "hole_density_of_states_mass_mₑ": 4.2, "effective_density_of_valence_states_at_300_K_per_cm3": 2.2e+20, "valence_top_at": "Γ", "distance_to_the_next_valence_band_eV": 0.0}, "ground_state": {"method": "r²SCAN", "program": "our DFT code", "energy_above_hull_meV_per_atom": 0, "magnetic_order_without_4f_moments": "none"}, "notes_on_the_results": {"notes": ["The conduction band comes within 0.02 eV of its bottom at Γ too.", "Two bands meet at the valence top, to within 5 meV."]}, "run_times": {"this_property": ["Our DFT code, r²SCAN single point with band energies (8 atoms, 54 k-points, bands at 78 k-points): 21 s on 4 vCPUs (Intel Xeon).", "Our DFT code, r²SCAN single point with band energies, 4 runs (8 atoms, 54 k-points): from 4 s to 8 s (both of those: bands at 320 k-points) on 16 vCPUs, summing to 25 s.", "BoltzTraP2, band interpolation and Boltzmann transport (8 atoms, 6 bands, 601 irreducible k-points): 5 s on 4 vCPUs (AMD EPYC).", "Together these used 8.4 vCPU-minutes."]}}